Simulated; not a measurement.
{"material": "amorphous As₄₉Ge₂₁Te₂₀S₁₀", "family": "infrared chalcogenide glasses", "design": {"base": "As", "second": "Te", "second_percent": 20, "third": "Ge", "third_percent": 21, "fourth": "S", "fourth_percent": 10}, "nominal_atomic_percent": {"As": 49.0, "Ge": 21.0, "S": 10.0, "Te": 20.0}, "method": "One cell of this glass, which learned potentials quenched from the melt and DFT then relaxed. One cell's values scatter about the glass's. The melts were cooled under a load, which was chosen to bring six trial glasses near their measured densities. So fast a quench leaves more disorder than a real glass has, and the composition may really crystallise or unmix. The cells were relaxed in r²SCAN+rVV10 at one k-point, without spin, first by VASP and then more tightly by our DFT code, which moved this cell's atoms by up to 1.17 Å. The density, the neighbours, the spectrum and HSE06's levels are our DFT code's, of the cells as it left them. The moduli, the formation energy and any dielectric constant are VASP's, of the cells as VASP had left them. A cell counts as relaxed if no force is over 0.15 eV/Å. A learned potential proposes how the ions follow a strain or a field, and directions in which it slides are pinned. That can leave one cell's modulus a fifth too high. The moduli are Voigt's averages, an upper bound. Neighbours are counted within 0.4 Å of the sum of their covalent radii but not across four-membered rings, and their means are over the atoms. The mean bond length averages each kind of bond's median. The formation energy is from the elements' crystals and molecules, whose runs had their own cutoff and k-meshes, with no correction. The electrons' responses are plain r²SCAN's. The spectrum is our DFT code's, of independent electrons on a 2×2×2 mesh, with the empty bands raised by HSE06's shift. Tauc's line is fitted where α is 100,000 to 400,000 per cm. The index is at 1550 nm, from that spectrum alone. The index leaves out the defects' absorption, below the Tauc gap or under 0.25 eV in r²SCAN. From that cut up to the foot of the range of Tauc's fit, or to 0.2 eV above the cut if that is higher, ε₂ is capped by a curve of Tauc's form, (1 − cut/E)², which is scaled to meet the spectrum there, so that ε₂ falls to zero with no step. That shape is a choice. The cut, and the share of ε₂ that the cap keeps, are the whole glass's. A nearly gapless cell's index can be a fifth from the others'. In plain r²SCAN this cell's gap is 0.53 eV at Γ, but 0.39 eV on the spectrum's mesh, so a gap at Γ overstates its band gap.", "check_against_measurements": {"summary": "Against measurements on chalcogenide films and glasses, this method's mean error, and its root-mean-square error in a change, were: density 3% low and 4% (32 cases, and 1 with no value); Young's modulus 14% low and 20% (32 cases); index 7% high and 11% (18 cases); dielectric constant κ 4% high and 24% (8 cases, and 2 with no value); Tauc gap 22% low and 29% (27 cases). Over amorphous materials of all sorts, they were 1% high and 2% for 50 bond lengths, and 1% high and 13% for 53 coordination numbers. Between like materials the Tauc gap did no better than predicting no change. There were too few cases to judge dielectric constant κ. No formation energy or thermal conductivity was compared. The check didn't have the cap on the spectrum, or our DFT code's relaxation, spectra and levels, so the errors with those are untested.", "properties": {"density": {"bar": "met", "least_change_taken_as_resolved": "10%"}, "Young's modulus": {"bar": "missed, with an error in a change of 20%, against a bar of 13% and 44% for predicting no change", "least_change_taken_as_resolved": "22%"}, "refractive index": {"bar": "missed, with an error in a change of 11%, against a bar of 3.5% and 22% for predicting no change", "least_change_taken_as_resolved": "13%"}, "mean bond length": {"bar": "missed, with an error in a change of 2.7% among films, against a bar of 2% and 22% for predicting no change", "least_change_taken_as_resolved": "4%"}, "mean coordination number": {"bar": "missed, with an error in a change of 13% (15% among films), against a bar of 10% and 69% for predicting no change", "least_change_taken_as_resolved": "17%"}}, "failed": {"Tauc gap, between like materials": "an error in a change of 29%, against a bar of 9% and 24% for predicting no change"}}, "atoms_in_the_cell": {"As": 48, "Ge": 21, "S": 10, "Te": 20}, "density_g_per_cm3": 4.775, "youngs_modulus_gpa": null, "mean_coordination": 2.889, "mean_bond_length_angstrom": 2.491, "formation_energy_ev_per_atom": 0.046, "refractive_index": 3.826, "tauc_gap_ev": 0.717, "bulk_modulus_gpa": null, "shear_modulus_gpa": null, "hse06_gap_between_levels_at_gamma_ev": 0.78, "failures": ["It gave no response to a field. As VASP had left it, its gap in r²SCAN is under 0.25 eV, which is too narrow for a finite field."], "structure_from_the_learned_potential": {"cubic_cell_side_angstrom": 13.978, "positions_angstrom": {"As": [[2.682, 5.666, 6.072], [13.788, 0.415, 5.175], [5.809, 3.819, 0.233], [7.869, 1.848, 5.066], [4.792, 9.359, 3.545], [1.99, 10.327, 12.263], [12.815, 4.175, 7.065], [12.625, 3.346, 13.658], [7.445, 1.236, 13.579], [5.053, 13.825, 4.255], [13.029, 8.16, 11.463], [2.231, 6.884, 2.561], [1.254, 1.095, 8.719], [13.61, 7.28, 5.148], [5.715, 2.631, 5.996], [11.559, 11.063, 6.362], [0.714, 3.824, 3.388], [2.041, 7.792, 4.864], [8.561, 6.743, 2.693], [8.578, 13.657, 12.05], [7.703, 3.024, 11.715], [0.445, 6.108, 7.175], [13.701, 13.49, 7.479], [7.052, 13.29, 7.237], [6.449, 7.235, 10.314], [12.798, 5.361, 3.752], [5.384, 3.877, 11.764], [0.503, 9.8, 8.772], [7.451, 13.446, 4.786], [10.345, 12.362, 4.648], [4.122, 1.799, 11.413], [4.843, 0.411, 6.71], [7.725, 1.642, 9.681], [12.902, 11.653, 13.373], [6.301, 12.139, 0.95], [0.826, 1.123, 12.064], [3.586, 0.578, 1.221], [3.807, 9.105, 13.418], [6.699, 12.493, 10.944], [11.984, 10.481, 11.384], [0.281, 9.741, 13.941], [1.045, 3.425, 12.925], [11.878, 9.501, 2.647], [12.41, 1.014, 12.636], [12.533, 11.372, 4.073], [5.051, 12.162, 12.788], [1.374, 8.499, 10.671], [5.574, 0.49, 9.857]], "Ge": [[9.648, 8.832, 3.45], [5.063, 0.563, 13.276], [4.53, 11.5, 4.797], [11.446, 0.136, 8.404], [8.527, 12.172, 13.971], [3.05, 9.11, 1.847], [5.889, 11.194, 6.892], [13.682, 3.002, 9.094], [7.551, 9.331, 7.151], [8.332, 5.526, 10.695], [5.815, 6.312, 8.089], [11.096, 11.055, 0.914], [1.477, 13.738, 0.07], [9.359, 3.334, 2.872], [13.251, 2.391, 1.908], [11.39, 0.566, 5.105], [0.205, 2.778, 5.563], [5.245, 6.172, 0.525], [6.464, 9.869, 1.845], [2.522, 9.631, 7.324], [10.214, 6.05, 0.927]], "S": [[6.638, 7.456, 6.32], [9.617, 3.882, 0.749], [10.533, 1.606, 6.902], [7.479, 2.172, 2.866], [8.114, 10.429, 3.302], [10.05, 12.983, 1.426], [9.457, 10.126, 13.626], [13.9, 0.279, 1.756], [3.568, 6.389, 8.054], [11.167, 1.889, 3.155]], "Te": [[7.137, 7.985, 0.087], [6.99, 3.746, 8.049], [10.117, 6.637, 12.369], [11.993, 7.875, 9.01], [4.451, 10.586, 8.943], [9.298, 5.14, 4.714], [1.292, 10.933, 2.098], [3.146, 6.615, 13.059], [2.433, 2.475, 6.858], [3.617, 3.164, 1.595], [11.488, 2.07, 10.332], [0.721, 4.782, 10.656], [4.686, 6.109, 3.064], [13.866, 11.91, 10.238], [12.835, 6.274, 1.284], [2.119, 11.704, 5.688], [10.066, 8.804, 6.103], [8.168, 9.072, 9.673], [10.214, 5.643, 8.84], [9.902, 12.217, 9.016]]}}, "structure_relaxed_by_dft": {"cubic_cell_side_angstrom": 14.061, "positions_angstrom": {"As": [[2.469, 6.151, 5.967], [13.777, 0.443, 5.196], [5.958, 3.777, 0.454], [7.896, 2.069, 5.319], [4.726, 9.362, 3.576], [2.046, 10.241, 12.11], [12.873, 4.184, 6.99], [13.016, 3.393, 13.434], [7.473, 1.106, 13.827], [5.055, 14.04, 4.386], [13.106, 7.894, 11.544], [2.073, 6.947, 2.369], [1.314, 1.181, 8.62], [13.281, 7.205, 4.997], [5.727, 2.698, 6.299], [11.749, 11.164, 6.438], [0.778, 3.933, 3.284], [1.535, 7.957, 4.561], [8.706, 6.801, 2.856], [8.575, 13.572, 12.304], [7.768, 2.867, 12.03], [0.196, 6.23, 7.069], [13.817, 13.65, 7.49], [7.18, 13.411, 7.228], [6.425, 7.477, 10.256], [12.779, 5.276, 3.506], [5.481, 3.742, 12.052], [0.547, 9.407, 8.72], [7.487, 13.782, 4.783], [10.383, 12.421, 4.816], [4.205, 1.664, 11.62], [4.925, 0.421, 6.854], [7.73, 1.624, 9.872], [12.877, 11.656, 13.188], [6.33, 12.073, 1.115], [0.88, 0.885, 11.955], [3.539, 0.616, 1.393], [3.872, 9.05, 13.394], [6.706, 12.436, 11.232], [12.004, 10.192, 11.325], [0.364, 9.914, 13.874], [1.338, 3.203, 12.688], [12.06, 9.63, 2.716], [12.567, 1.051, 12.653], [12.584, 11.571, 4.114], [5.051, 12.113, 13.065], [1.402, 8.248, 10.728], [5.648, 0.346, 10.077]], "Ge": [[9.797, 8.941, 3.518], [5.068, 0.449, 13.534], [4.671, 11.595, 4.765], [11.573, 0.212, 8.513], [8.574, 12.083, 0.136], [3.049, 9.198, 1.74], [6.094, 11.259, 6.84], [13.844, 3.091, 9.013], [7.735, 9.408, 7.209], [8.059, 5.559, 10.719], [5.703, 6.528, 8.014], [11.242, 11.062, 0.865], [1.494, 14.008, 0.137], [9.521, 3.424, 3.08], [13.4, 2.521, 1.703], [11.351, 0.597, 5.196], [0.194, 2.838, 5.431], [5.232, 6.123, 0.623], [6.51, 9.791, 1.985], [2.681, 9.896, 7.609], [10.222, 6.11, 0.912]], "S": [[6.965, 7.49, 6.38], [9.899, 3.874, 0.935], [10.558, 1.621, 7.021], [7.441, 2.667, 3.185], [8.162, 10.452, 3.411], [10.169, 12.949, 1.466], [9.524, 10.063, 13.813], [13.784, 0.33, 1.518], [3.443, 7.654, 7.453], [11.11, 1.815, 3.28]], "Te": [[7.105, 7.947, 0.188], [6.429, 3.649, 8.679], [10.053, 6.544, 12.403], [11.892, 7.596, 9.171], [4.643, 10.814, 8.993], [9.67, 5.31, 4.857], [1.52, 11.308, 1.72], [3.149, 6.552, 13.18], [2.436, 2.506, 6.694], [3.757, 3.204, 1.785], [11.687, 2.18, 10.346], [1.19, 4.711, 10.447], [4.493, 6.23, 3.148], [13.853, 11.529, 10.009], [12.86, 6.518, 1.216], [2.219, 11.555, 5.664], [10.24, 8.972, 6.189], [8.264, 9.225, 9.726], [10.09, 5.496, 8.981], [10.087, 12.395, 9.28]]}}, "structure_as_vasp_had_left_it": {"cubic_cell_side_angstrom": 14.026, "positions_angstrom": {"As": [[2.705, 5.693, 6.061], [13.733, 0.411, 5.187], [5.922, 3.76, 0.327], [7.872, 2.101, 5.208], [4.753, 9.376, 3.581], [2.056, 10.324, 12.148], [12.874, 4.183, 7.044], [12.813, 3.337, 13.561], [7.431, 1.155, 13.732], [5.009, 0.042, 4.298], [13.094, 8.025, 11.464], [2.238, 6.836, 2.528], [1.225, 1.074, 8.691], [13.626, 7.307, 5.165], [5.711, 2.763, 6.195], [11.603, 11.166, 6.457], [0.746, 3.839, 3.339], [2.003, 7.806, 4.811], [8.653, 6.827, 2.773], [8.551, 13.57, 12.221], [7.726, 2.86, 11.882], [0.443, 6.081, 7.16], [13.68, 13.563, 7.489], [7.181, 13.394, 7.127], [6.432, 7.386, 10.316], [12.895, 5.408, 3.677], [5.437, 3.754, 11.889], [0.553, 9.639, 8.69], [7.439, 13.779, 4.675], [10.314, 12.423, 4.749], [4.166, 1.673, 11.472], [4.932, 0.476, 6.783], [7.746, 1.536, 9.778], [12.888, 11.663, 13.263], [6.303, 12.119, 1.078], [0.81, 0.967, 11.984], [3.481, 0.635, 1.314], [3.838, 9.062, 13.42], [6.687, 12.393, 11.166], [11.975, 10.318, 11.329], [0.347, 9.832, 13.856], [1.199, 3.254, 12.821], [11.998, 9.583, 2.754], [12.448, 1.004, 12.627], [12.53, 11.525, 4.154], [5.024, 12.108, 12.993], [1.419, 8.416, 10.637], [5.624, 0.31, 9.965]], "Ge": [[9.718, 8.951, 3.511], [5.009, 0.491, 13.427], [4.548, 11.643, 4.708], [11.445, 0.225, 8.468], [8.557, 12.091, 0.105], [3.048, 9.105, 1.812], [5.962, 11.297, 6.776], [13.746, 3.027, 9.077], [7.561, 9.407, 7.124], [8.214, 5.516, 10.643], [5.826, 6.43, 8.096], [11.217, 11.039, 0.912], [1.455, 13.803, 0.096], [9.475, 3.494, 2.971], [13.318, 2.411, 1.816], [11.324, 0.624, 5.128], [0.185, 2.779, 5.501], [5.273, 6.136, 0.535], [6.483, 9.836, 1.939], [2.632, 9.654, 7.252], [10.245, 6.175, 0.883]], "S": [[6.684, 7.511, 6.291], [9.776, 3.959, 0.821], [10.461, 1.638, 6.941], [7.418, 2.68, 3.073], [8.12, 10.495, 3.379], [10.134, 12.939, 1.473], [9.513, 10.066, 13.774], [13.799, 0.255, 1.636], [3.541, 6.609, 7.972], [11.088, 1.86, 3.158]], "Te": [[7.121, 8.001, 0.106], [6.496, 3.667, 8.571], [10.172, 6.521, 12.284], [12.083, 7.754, 8.997], [4.503, 10.74, 8.852], [9.644, 5.347, 4.783], [1.347, 11.046, 1.947], [3.117, 6.568, 13.153], [2.421, 2.41, 6.789], [3.73, 3.231, 1.691], [11.528, 2.171, 10.335], [0.947, 4.722, 10.598], [4.724, 6.202, 3.108], [13.845, 11.709, 10.114], [12.898, 6.468, 1.281], [2.132, 11.767, 5.645], [10.113, 8.938, 6.176], [8.225, 9.114, 9.623], [10.218, 5.589, 8.879], [9.999, 12.338, 9.257]]}}, "notes_on_the_results": {"why_null": "Values of youngs_modulus_gpa, bulk_modulus_gpa and shear_modulus_gpa that aren't known to be sound are left out."}, "run_times": ["melt and quench on a learned NEP in LAMMPS, and an anneal on PET-MAD-S 1.6, 6 runs (99 to 101 atoms): 818 to 894 s each on 4 vCPUs (Intel Xeon).", "r²SCAN+rVV10 relaxation in our DFT code, 6 runs (99 to 101 atoms): 76 to 259 s each on 8 vCPUs (AMD EPYC).", "r²SCAN optical spectrum and HSE06 levels in our DFT code, 6 runs (99 to 101 atoms): 91 to 399 s each on 16 vCPUs (AMD EPYC, Intel Xeon)."]}